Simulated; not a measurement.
{"formula": "Y4N2Te2Se", "space_group": "C2/m", "property": "electric field gradients and quadrupole couplings", "method": {"name": "r²SCAN", "program": "dft", "known_error": "In our tests on 74 crystals, 83 quadrupole couplings of various elements lay typically 10% from the measured ones, and within 25% four times in five, though small ones can be far off."}, "notes": ["The gradients are for atoms at rest. Vzz is the tensor's principal value of largest size. A coupling is the size of eQVzz/h, for the isotope's tabulated quadrupole moment Q (Stone, IAEA, INDC(NDS)-0833, 2021). A site's number counts its element's sites in the structure's order.", "Spin–orbit coupling is left out, which can move the gradients at and beside Te. In our tests it moved some heavy elements' by next to nothing, and Bi's in Bi₂Se₃ by over half."], "caution": "Some of these results are doubtful; see the notes after them.", "values": {"sites": {"Y1": {"Vzz_1e21_V_per_m2": 9.09, "asymmetry": 0.68}, "Y2": {"Vzz_1e21_V_per_m2": -5.25, "asymmetry": 0.35}, "N": {"Vzz_1e21_V_per_m2": -1.51, "asymmetry": 0.18, "Vzz_axis": "at 15° to its shortest bond (to Y)", "isotope": "14N", "quadrupole_coupling_size_MHz": 0.748, "highest_NQR_line_MHz": 0.594}, "Te": {"Vzz_1e21_V_per_m2": 1.84, "asymmetry": 0.18}, "Se": {"Vzz_1e21_V_per_m2": -7.29, "asymmetry": 0.81}}}, "structure": {"cell": {"a": 15.64, "b": 4.013, "c": 7.263, "beta": 106.5}, "sites": [["Y", "4i", 0.2104, 0, 0.1482], ["Y", "4i", 0.446, 0, 0.2262], ["N", "4i", 0.3233, 0, 0.0119], ["Te", "4i", 0.1344, 0, 0.5374], ["Se", "2a", 0, 0, 0]], "relaxed_in": "r²SCAN", "starting_structure": "a calculated one from the Alexandria database"}, "ground_state": {"method": "r²SCAN", "program": "dft", "energy_above_hull_meV_per_atom": 48, "magnetic_order": "none"}, "notes_on_the_results": {"notes": ["By Löwdin's projections, N's p orbital along the axis of Vzz holds 1.42 electrons, and the two across it 1.40 each on average. These counts move charge from anions to cations, so they compare only between sites with like neighbours, and to about 0.03 electron. In our tests an imbalance of under 0.2 electron followed the gradient poorly.", "Where the asymmetry is near 1, Vzz's sign and axis say little.", "The remaining notes are on the crystal's structure and ground state.", "Without spin–orbit coupling, a narrow gap in r²SCAN of a compound of Sb, Te, Hg or Tl can be too wide as well as too narrow."]}, "run_times": {"this_property": ["r²SCAN single point with electric field gradients (9 atoms, 200 k-points): 18 s on 4 vCPUs (AMD EPYC).", "r²SCAN single point (9 atoms, 200 k-points): 22 s on 4 vCPUs (AMD EPYC).", "Together these used 2.7 vCPU-minutes."]}}